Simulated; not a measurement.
{"formula": "CsCl", "space_group": "Pm-3m", "property": "the gap and the moments in a hybrid functional", "method": {"name": "a hybrid functional, starting from the crystal as relaxed in r²SCAN+rVV10", "program": "dft", "settings": {"hybrid": "PBE0"}, "run_in": "PBE0", "as_run": ["The DFT code calculated the crystal as relaxed in r²SCAN+rVV10, with no atom moved, in PBE0, which has 25% exact exchange at every range, with the rest of exchange and correlation from PBE."], "in_general": "Bands and any moments are made self-consistent in the hybrid from the ground state's magnetic order, with atoms held and without spin–orbit coupling. The less a crystal screens, the more exact exchange it needs. In our tests against 125 nonmagnetic solids' measured gaps, HSE06 was mostly nearer where PBE0 gave under 5 eV, which averaged 0.5 too wide. PBE0 was nearer above. Beyond 6.5 eV both fell short. The DFT code gives the levels and the moments, and our own scripts find the band edges among them."}, "notes": ["The DFT code calculated the crystal as relaxed in r²SCAN+rVV10, with no atom moved, in PBE0, which has 25% exact exchange at every range, with the rest of exchange and correlation from PBE."], "values": {"band_gap_by_PBE0_in_eV": 7.4}, "structure": {"cell": {"a": 4.085}, "sites": [["Cs", "1a", 0, 0, 0], ["Cl", "1b", 0.5, 0.5, 0.5]], "relaxed_in": "r²SCAN+rVV10", "starting_structure": "a measured one from the Crystallography Open Database"}, "notes_on_the_results": {"notes": ["Band gap (PBE0): 7.40 eV, direct, at Γ. r²SCAN+rVV10's own gap is 5.81 eV, and direct."]}, "run_times": {"this_calculation": ["PBE0 single point with band energies (2 atoms, 5×5×5 k-mesh, bands at 4 k-points): 17 s on 16 vCPUs (AMD EPYC)."]}}